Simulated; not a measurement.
{"material": "amorphous Hf₅₄Si₄₆ oxynitride with 50% N", "nominal_atomic_percent": {"Hf": 20.77, "N": 30.77, "O": 30.77, "Si": 17.69}, "how_its_cells_were_made": "The learned potential PET-MAD-S 1.6 cooled 6 melts of about 100 atoms (starting temperature 4200 to 4400 K) at 93 to 98 K/ps, with its pressure corrected to DFT's, to 45% of their starting temperature, and then to 300 K in a few ps. VASP, in r²SCAN+rVV10 without spin, then relaxed each glass's atoms and volume at 0 K. Springs kept the hot anions from pairing. So fast a quench leaves more disorder than a real glass has, and the composition may really crystallise or unmix.", "cell": "Number 5 of 6. One cell's values scatter about the glass's.", "atoms_in_the_cell": {"Hf": 20, "N": 30, "O": 31, "Si": 18}, "structure": {"method": "A learned potential's quench, last relaxed in r²SCAN+rVV10 by our DFT code.", "cubic_cell_side_angstrom": 10.706, "positions_angstrom": {"Hf": [[4.86, 8.9, 6.74], [2.35, 6.19, 7.56], [8.27, 3.54, 4.46], [3.44, 3.77, 9.9], [5.23, 0.9, 9.57], [3.15, 1.75, 7.14], [9.14, 4.34, 1.39], [6.01, 3.17, 1.44], [2.72, 7.67, 4.38], [3.89, 6.74, 0.72], [0.81, 5.8, 10.14], [9.36, 8.72, 0.25], [5.75, 6.05, 4.6], [9.05, 1.26, 2.13], [8.81, 9.05, 7.06], [6.58, 0.85, 6.7], [1.04, 2.16, 3.7], [9.08, 1.08, 9.14], [4.99, 4.55, 6.94], [10.65, 1.26, 6.29]], "N": [[5.97, 5.48, 8.57], [1.85, 3.82, 0.51], [0.44, 1.39, 9.99], [0.26, 9.66, 1.18], [7.33, 4.94, 0.4], [4.44, 4.1, 4.73], [2.34, 0.77, 2.47], [7.21, 7.36, 3.79], [8.68, 7.13, 1.47], [5.61, 2.96, 9.96], [7.83, 2.89, 2.48], [10.46, 2.68, 1.75], [3.06, 5.71, 2.41], [4.03, 3.05, 2.14], [7.65, 7.21, 7.23], [0.62, 5.18, 8.13], [5.07, 2.43, 6.6], [1.78, 1.92, 5.59], [2.82, 6.01, 9.66], [4.19, 6.41, 6.31], [5.8, 7.37, 1.32], [6.95, 4.83, 5.84], [0.24, 7.76, 10.13], [3.2, 1.7, 9.38], [4.7, 0.07, 7.54], [1.62, 0.28, 7.74], [4.65, 7.75, 3.96], [5.37, 1.11, 1.39], [10.09, 4.0, 10.16], [9.82, 2.34, 4.69]], "O": [[8.02, 10.21, 1.46], [0.29, 5.55, 1.57], [6.76, 9.55, 6.26], [7.49, 7.38, 9.91], [9.45, 5.38, 5.74], [2.54, 8.09, 0.99], [3.22, 3.94, 7.82], [6.81, 2.11, 4.89], [1.86, 8.12, 7.75], [4.83, 4.95, 0.25], [10.62, 0.33, 3.32], [1.66, 8.93, 3.4], [1.37, 6.43, 5.44], [8.75, 5.19, 3.24], [0.13, 9.84, 6.16], [5.88, 9.69, 2.67], [5.35, 8.12, 8.47], [9.99, 2.56, 7.81], [10.1, 7.62, 6.68], [9.98, 7.32, 4.03], [2.25, 9.93, 10.06], [9.06, 9.71, 9.04], [8.46, 1.64, 0.16], [4.49, 1.31, 4.07], [5.68, 4.96, 2.8], [8.59, 4.72, 8.06], [2.87, 9.21, 5.82], [7.04, 1.21, 8.58], [1.53, 4.03, 3.43], [8.72, 0.45, 6.86], [6.01, 9.98, 10.48]], "Si": [[1.37, 8.82, 0.15], [6.35, 10.4, 1.29], [8.68, 6.85, 3.16], [6.16, 4.56, 9.92], [5.93, 8.1, 2.89], [10.05, 4.12, 8.44], [3.95, 1.37, 2.48], [8.14, 5.62, 6.78], [1.65, 4.76, 2.01], [5.15, 2.53, 4.91], [1.59, 9.49, 6.91], [1.83, 0.64, 9.4], [1.14, 10.22, 2.55], [7.22, 6.67, 0.69], [6.59, 7.08, 8.53], [0.46, 2.8, 0.2], [10.46, 6.67, 5.46], [4.08, 4.44, 3.07]]}}, "density": {"method": "The volume that VASP's r²SCAN+rVV10 gave after the learned potential's quench.", "known_error": "It was 4% from the measured density (root mean square) in 45 oxide glasses and dense films.", "g_per_cm3": 6.75}, "thermal_conductivity": {"method": "Calculated by the harmonic theory of Allen and Feldman, in r²SCAN+rVV10 without spin, by our plane-wave PAW DFT code. That relaxed the cell's atoms again at its volume, to 0.003 eV/Å, and found its force constants by perturbation theory, at 500 eV and Γ. They were interpolated to 4×4×4 wavevectors, with the long-ranged forces of the Born charges. A mode's diffusivity sums its couplings to the others by the heat flux, and we gave that sum's delta function a Gaussian's standard deviation of 1.4 meV, which is four spacings of the lower half of the modes. The modes have Bose–Einstein statistics, and the structure is frozen at every temperature. Anharmonicity, the long free paths of sound waves, any electrons' heat and a film's interfaces are left out.", "known_error": "It usually reads low, and it failed its check on films. For about 55 bulk oxide glasses at room temperature, it gave a median 0.8 of the measured value, and 0.65 to 1.1 for eight in ten. About a quarter of those were measured as diffusivities, which we multiplied by our own heat capacities. For 19 oxide and nitride films the median was 0.8 too, but that range was 0.5 to 1.6, and it predicted the changes between one laboratory's films no better than assuming none. In–Zn and In–Ga–Zn oxides read 0.45 to 0.75, and no oxide of Hf or Zr could be checked. Other temperatures are nearly unchecked, and the cold values can be much lower still, as Si₃N₄'s was at 100 K.", "at_300_k_w_per_m_k": 0.659, "along_x_y_and_z_at_300_k_w_per_m_k": [0.677, 0.629, 0.672], "by_temperature_w_per_m_k": {"100 K": 0.307, "150 K": 0.426, "200 K": 0.524, "250 K": 0.6, "300 K": 0.659, "400 K": 0.741, "500 K": 0.791, "600 K": 0.823}}, "dielectric_response": {"method": "Perturbation theory in r²SCAN+rVV10 by our DFT code, on a shifted 2×2×2 mesh, with the ions' part from the harmonic modes at Γ. One soft mode can dominate that part in a cell.", "known_error": "These weren't themselves checked against measurements. In 356 oxide cells both constants were a median 2% above those of a method in VASP, whose static constant erred by about 25% against measured oxides. That one was 1.6 to 1.8 times too high for five of nine films with much La or Zr, and only 0.4 to 0.6 of the four highest measured constants, those of Nb₂O₅, SrTa₂O₆, LaLuO₃ and a bismuth borate.", "electronic_dielectric_constant": 4.57, "static_dielectric_constant": 15.0, "mean_born_charges_e": {"Hf": 4.59, "N": -2.77, "O": -2.25, "Si": 3.39}}, "run_times": ["r²SCAN+rVV10 relaxation, perturbation theory with a field and Allen–Feldman sums in our DFT code (99 atoms): 724 s on 16 vCPUs (AMD EPYC)."]}